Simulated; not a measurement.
{"formula": "Ra4CaMn2MoO12", "space_group": "R3m", "property": "relaxed structure and formation energy", "method": {"name": "r²SCAN+U (U = 1.7 eV on Mn and 2.7 eV on Mo)", "program": "dft", "known_error": "On oxides and halides with a U in our tests, it missed measured formation enthalpies by 0.03 eV per atom and volumes by 1% on average."}, "notes": ["DFT took every step of the relaxation. No distortion of lower symmetry was looked for, except any that an order of spins or orbitals brings, so the crystal may be unstable against one.", "The values with spin–orbit coupling rest on a further run, with no atom moved and the spins started along c. All the others leave it out.", "The hull is built from a list of measured and predicted phases of these elements, in the same method. Most of those were relaxed by a learned potential and then loosely by DFT, which in a few left the potential's cell as it was.", "The energies of the metals with a U, and of O₂, F₂ and Cl₂, each have a shift that is fitted to measured formation enthalpies.", "A label such as Ra1 counts that element's sites, in the structure's order.", "The formation energy is relative to bcc Ra, fcc Ca, Mn's fitted energy, Mo's fitted energy and O₂'s fitted energy.", "Our list of phases has no other structure of this formula, so none was compared.", "Nearly all the compounds of Ra from which the hull is built are copies of like elements' compounds, so a missing competing phase is likelier than usual.", "Radium has no stable isotope, so this crystal is radioactive.", "Its gap is called direct or indirect in the zone of the magnetic cell, which is twice as large as the crystal's primitive cell and folds its bands.", "In our tests on oxides, the gap in r²SCAN with a U missed measured ones by 0.5 eV on average, and was about as often too wide as too narrow.", "r²SCAN+U can choose the wrong magnetic order, or give one to a crystal that really has none."], "structure": {"cell": {"a": 5.963, "c": 29.217}, "sites": [["Ra", "3a", 0, 0, 0], ["Ra", "3a", 0, 0, 0.1457], ["Ra", "3a", 0, 0, 0.4071], ["Ra", "3a", 0, 0, 0.5724], ["Ca", "3a", 0, 0, 0.2828], ["Mn", "3a", 0, 0, 0.6892], ["Mn", "3a", 0, 0, 0.7759], ["Mo", "3a", 0, 0, 0.8679], ["O", "9b", 0.1435, 0.8565, 0.7367], ["O", "9b", 0.1555, 0.8445, 0.8977], ["O", "9b", 0.1827, 0.8173, 0.3223], ["O", "9b", 0.191, 0.809, 0.4862]], "relaxed_in": "r²SCAN+U (U = 1.7 eV on Mn and 2.7 eV on Mo)", "before_relaxation": {"source": "a guess, made by putting other elements into another crystal's structure, with its cell estimated from like compounds, by learned potentials and a fit to DFT's volumes", "space_group": "R3m", "cell": {"a": 5.987, "c": 29.398}, "sites": [["Ra", "3a", 0, 0, 0], ["Ra", "3a", 0, 0, 0.1435], ["Ra", "3a", 0, 0, 0.4064], ["Ra", "3a", 0, 0, 0.5716], ["Ca", "3a", 0, 0, 0.2797], ["Mn", "3a", 0, 0, 0.6867], ["Mn", "3a", 0, 0, 0.7733], ["Mo", "3a", 0, 0, 0.8647], ["O", "9b", 0.1471, 0.8529, 0.7349], ["O", "9b", 0.1575, 0.8425, 0.8952], ["O", "9b", 0.1819, 0.8181, 0.3205], ["O", "9b", 0.1871, 0.8129, 0.4836]]}}, "values": {"formation_energy_eV_per_atom": -2.665, "energy_above_hull_meV_per_atom": 12, "band_gap_eV": 2.35, "gap_is_direct": false, "least_direct_gap_eV": 2.36, "density_g_per_cm3": 7.43, "volume_Å3_per_atom": 14.99, "magnetic_order": "antiferromagnetic", "kind_of_order_is_decided_in_this_method": true, "net_moment_μB_per_formula_unit": 0.0, "formation_energy_with_spin_orbit_eV_per_atom": -2.664, "band_gap_with_spin_orbit_eV": 2.32, "dimensions_of_bonding": 3, "is_polar": true, "nearest_neighbours_Å": {"Mo–O": 1.83, "Mn–O": 1.84, "Ca–O": 2.21, "Ra–O": 2.83}, "neighbours": {"Ra1": "12 O (3 at 2.83, 6 at 3.00 and 3 at 3.39 Å) [RaO₁₂ cuboctahedron]", "Ra2, Ra3 and Ra4": "12 O at 2.89 to 3.20 Å", "Ca": "6 O (3 at 2.21 and 3 at 2.38 Å) [CaO₆ octahedron, angles 84 to 95°]", "Mn1 and Mn2": "6 O at 1.84 to 2.03 Å [MnO₆ octahedron, uneven bonds, angles 78 to 96°]", "Mo": "6 O (3 at 1.83 and 3 at 2.04 Å) [MoO₆ octahedron, uneven bonds, angles 77 to 99°]", "O1": "2 Mn at 1.87 and 2.03 Å (81° apart) and 4 Ra (1 at 2.83, 1 at 2.96 and 2 at 2.99 Å)", "O2": "1 Mo at 1.83 Å, 1 Ca at 2.38 Å and 4 Ra (2 at 2.99, 1 at 3.10 and 1 at 3.39 Å)", "O3": "1 Mn at 1.84 Å, 1 Ca at 2.21 Å and 4 Ra (1 at 2.89, 2 at 3.00 and 1 at 3.12 Å)", "O4": "1 Mn at 1.94 Å, 1 Mo at 2.04 Å (Mn–O–Mo 85°) and 4 Ra (2 at 3.00, 1 at 3.04 and 1 at 3.20 Å)"}, "shortest_distances_of_other_pairs_Å": {"Mn–Mn": 2.53, "Mn–Mo": 2.69, "Ra–Mn": 3.41, "Ra–Mo": 3.62, "Ra–Ca": 3.63}, "lowest_mixture_of_other_formulas": [{"formula": "RaMnO3", "space_group": "P6_3/mmc", "share_of_atoms": 0.5, "formation_energy_eV_per_atom": -2.487, "structure_is_by_analogy": true}, {"formula": "Ra2CaMoO6", "space_group": "Fm-3m", "share_of_atoms": 0.5, "formation_energy_eV_per_atom": -2.868, "structure_is_by_analogy": true}], "energy_above_that_mixture_meV_per_atom": 12}, "notes_on_the_results": {"notes": ["Through its 12 O, each Ra shares faces with 7 Ra, 1 to 3 Ca, 1 to 6 Mn and 0 to 3 Mo, and corners with 9 Ra, 0 to 3 Mn and 0 to 3 Mo. Through its 6 O, Ca shares faces with 8 Ra, and corners with 3 Mn and 3 Mo. Through its 6 O, Mn1 shares faces with 7 Ra and 1 Mn, and corners with 3 Ra and 3 Ca. Through its 6 O, Mn2 shares faces with 6 Ra, 1 Mn and 1 Mo, and corners with 6 Ra. Through its 6 O, Mo shares faces with 7 Ra and 1 Mn, and corners with 3 Ra and 3 Ca.", "The relaxed crystal is itself among the listed phases, one built by analogy with a form of Ba₄CaMn₂MoO₁₂.", "Occupations of the d shells' natural orbitals, out of 1 for each spin, with U = 1.7 eV on Mn and 2.7 eV on Mo: Mn1, majority 0.99 × 3, 0.48 × 2 and minority 0.33 × 2, 0.15, 0.14 × 2; Mn2, majority 0.99 × 3, 0.49 × 2 and minority 0.34 × 2, 0.15, 0.13 × 2; Mo, 0.42 × 2, 0.38 × 2, 0.37 in both spins."]}, "run_times": {"relaxation_and_ground_state": ["r²SCAN+U single point, 6 runs: from 41 s (20 atoms, 32 k-points, light settings) to 1.9 min (40 atoms, 16 k-points, spin-polarised, light settings) on 4 vCPUs (Intel Xeon), summing to 7.3 min.", "r²SCAN+U single point, 8 runs (spin-polarised): from 48 s (40 atoms, 16 k-points, light settings) to 5.6 min (40 atoms, 100 k-points) on 16 vCPUs (Intel Xeon), summing to 15 min.", "r²SCAN+U relaxation, 3 runs (spin-polarised): from 72 s (20 atoms, 32 k-points, 7 steps) to 4.6 min (40 atoms, 16 k-points, 7 steps) on 16 vCPUs (Intel Xeon), summing to 8.4 min.", "r²SCAN+U single point with band energies, 3 runs (40 atoms, spin-polarised): from 89 s (12 k-points, bands at 10 k-points) to 6.3 min (100 k-points, bands at 56 k-points) on 16 vCPUs (Intel Xeon), summing to 13 min.", "r²SCAN+U+SOC single point with band energies (40 atoms, 12 k-points, bands at 10 k-points): 14 min on 16 vCPUs (Intel Xeon).", "Together these used 14 vCPU-hours."]}}